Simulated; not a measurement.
{"formula": "C20H24N2O14Rb2", "space_group": "P-1", "property": "surface energy and band edges", "of": {"face": "(0 0 1)", "termination": "H, with HO2 at 0.99 Å beneath it as cut"}, "method": {"name": "r²SCAN+rVV10 on a slab, with HSE06 for the band edges that are marked so", "program": "dft", "known_error": "In our tests on ten faces, ionisation energies were on average 0.4 eV off in HSE06 and 0.8 in r²SCAN, and up to 1.1 and 1.7 too low (MgO), and seven faces' affinities 0.3 and 0.4 eV off on average, and up to 0.9 and 1.2; the surface energy is untested."}, "notes": ["Layers, chains or molecules can stay where the learned potential left them, with forces under the limit, so the outer atoms' moves are unsure.", "The cut parts a slightly buckled plane of atoms, and a face that ends in the whole plane can have very different values.", "The slab is bare and stoichiometric. A learned potential (PET-OMat) chose its cut and starting positions, from which r²SCAN+rVV10 relaxed it, with its middle held. A reconstruction may have been missed.", "The remaining notes are on the crystal's structure and ground state.", "The gap in r²SCAN+rVV10 is typically 20 to 30% too narrow, by our tests."], "structure": {"cell": {"a": 5.821, "b": 6.591, "c": 17.419, "alpha": 96.84, "beta": 92.44, "gamma": 115.51}, "sites": [["Rb", "2i", 0.1212, 0.2128, 0.3991], ["C", "2i", 0.0677, 0.1383, 0.1034], ["C", "2i", 0.0665, 0.0001, 0.9669], ["C", "2i", 0.0694, 0.8665, 0.8271], ["C", "2i", 0.3145, 0.7678, 0.3364], ["C", "2i", 0.3279, 0.2747, 0.1073], ["C", "2i", 0.3309, 0.1408, 0.9724], ["C", "2i", 0.4592, 0.2769, 0.0418], ["C", "2i", 0.4714, 0.1397, 0.9043], ["C", "2i", 0.4754, -0.0037, 0.7689], ["C", "2i", 0.4952, 0.806, 0.2736], ["O", "2i", 0.0409, 0.2355, 0.2369], ["O", "2i", 0.1194, 0.8019, 0.3242], ["O", "2i", 0.1303, 0.3601, 0.8262], ["O", "2i", 0.1934, 0.3073, 0.5641], ["O", "2i", 0.2986, 0.7381, 0.0933], ["O", "2i", 0.3515, 0.7599, 0.5589], ["O", "2i", 0.3606, 0.6938, 0.3957], ["N", "2i", 0.3348, 0.9929, 0.8371], ["H", "2i", -0.0157, 0.3342, 0.8554], ["H", "2i", 0.0528, 0.309, 0.7724], ["H", "2i", 0.0786, 0.279, 0.6059], ["H", "2i", 0.2867, 0.5957, 0.5602], ["H", "2i", 0.351, 0.3005, 0.5843], ["H", "2i", 0.3192, 0.1757, 0.7028], ["H", "2i", 0.3454, 0.7687, 0.5035], ["H", "2i", 0.3379, 0.9888, 0.211], ["H", "2i", 0.3369, 0.616, 0.9544], ["H", "2i", 0.3697, 0.8334, 0.7315], ["H", "2i", 0.4346, 0.3798, 0.1611], ["H", "2i", 0.411, 0.6481, 0.232]], "relaxed_in": "r²SCAN+rVV10", "starting_structure": "a measured one from the Crystallography Open Database", "slab": {"atoms": 124, "thickness_A": 34.4, "surface_cell": {"a": 5.82, "b": 6.65, "gamma": 63.4}}}, "values": {"surface_energy_J_per_m2": 0.27, "ionisation_energy_eV": 5.96, "electron_affinity_eV": 3.99, "ionisation_energy_hse06_eV": 6.28, "electron_affinity_hse06_eV": 3.73, "gap_at_face_eV": 1.97, "tensile_surface_stress_averaged_over_directions_N_per_m": 0.3, "outer_atoms_move_out_from_slab_middle_A": {"H": -0.24}}, "ground_state": {"method": "r²SCAN+rVV10", "program": "dft", "energy_above_hull_meV_per_atom": 116, "magnetic_order": "none"}, "notes_on_the_results": {"notes": ["The cut breaks 5.8 Rb–O (2.84 Å) bonds per nm², besides 5.8 H···O (1.90 Å) hydrogen bonds, for the two new faces together."]}, "run_times": {"this_property": ["The learned potential PET-OMat, first guess at the structure, which DFT may not use (62 atoms): 40 s on 4 vCPUs (AMD EPYC).", "The learned potential PET-OMat, screening and relaxations of candidate slabs, 5 runs: from 13 s (at most 128 atoms) to 28 min (at most 200 atoms, 10 faces) on 16 vCPUs, summing to 57 min.", "r²SCAN+rVV10 relaxation in a fixed cell, 8 runs (cell with vacuum): from 41 s (186 atoms, 3 k-points, 9 steps) to 6.7 min (248 atoms, 3 k-points, 18 steps) on 16 vCPUs, summing to 20 min.", "r²SCAN+rVV10 single point, 15 runs: from 9 s (62 atoms, 6 k-points, cell with vacuum) to 3.3 min (248 atoms, 8 k-points, cell with vacuum) on 16 vCPUs, summing to 16 min.", "r²SCAN+rVV10 single point with band energies, 6 runs: from 22 s (62 atoms, 16 k-points, bands at 1 k-point) to 6.9 min (248 atoms, 8 k-points, bands at 17 k-points, cell with vacuum) on 16 vCPUs, summing to 14 min.", "HSE06 single point with band energies (62 atoms, 16 k-points, bands at 2 k-points): 58 s on 32 vCPUs (Intel Xeon).", "HSE06 single point, 4 runs (cell with vacuum): from 48 s (62 atoms, 6 k-points) to 2.9 min (186 atoms, 2 k-points) on 16 vCPUs (Intel Xeon), summing to 8.4 min.", "Together these used 31 vCPU-hours.", "These runs were for 4 cuts of its faces together."]}}